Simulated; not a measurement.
{"property": "binding of a point defect to a dislocation", "host": "CdTe", "host_structure": "zinc-blende", "dislocation": "Frank partial of interstitial type", "burgers_vector": "1/3⟨111⟩, 3.79 Å long", "line": "⟨110⟩", "fault_plane": "{111}", "core": "Te core", "form": "a bonding that the learned potential proposed", "defect": "In in place of Cd", "series": ["Substitutes for Cd, and its vacancy, at the Frank partial of interstitial type (Te core) in CdTe, by defect", "In in place of Cd at the dislocations of CdTe, by dislocation"], "definition": "The defect's energy in the perfect crystal less that at its best place found at the core, each over the same cell without it, so that a positive value means attraction. The defect is defined by the atoms added and removed, and may take any shape. The main value has the Fermi level at the middle of each method's own gap, and on each side the charge that HSE06 makes stable there, among those found. The cores' own bands keep their filling.", "cell": "A periodic cell of 624 atoms, 18.5 Å long along the line, has two straight dislocations of opposite sign, joined by a ribbon of extrinsic stacking fault. Each lies 24 Å from the nearest other, and the cell was strained to cancel its mean stress, except along the line. The two cores are chemically unlike, and can carry opposite charges, which shifts each one's electrostatic potential. One dislocation takes the defect.", "method": "Plane-wave PAW DFT in our DFT code, at 0 K, with no vibrations or spin–orbit coupling. Every run has a cutoff of 330 eV (the middle of its fade, and below the program's default for many elements), with our DFT code's larger frozen core for Cd and Te, and Gaussian smearing of 0.01 eV. r²SCAN relaxed the structures, at its own lattice. The values in HSE06 and a dielectric-dependent r²SCAN hybrid (13.3% exact exchange, which is 1/ε∞ in r²SCAN) are single points on those. Each supercell's energy follows our DFT code's search for lower electronic states, magnetic ones included. The reference is a perfect supercell of 576 atoms with the same length along the line. Forces are under 0.02 eV/Å, at the k-point (¼, ¼, ¼). Charged cells have Kumagai and Oba's correction, with r²SCAN's static permittivity (a mean of 10.7), and the two cells are aligned by the potential at the atoms farthest from the cores. A charge counts only where our own test finds its carriers bound to the defect, and not spread through the cell or along a core. A carrier that only a hybrid's own relaxation would trap is missed.", "search": "At the core the learned potential PET-MAD made 64 relaxations, from unlike sites and from random leaps. At each charge of the main search another learned potential relaxed 44 starts. DFT relaxed 31 structures: the lowest of those and some sites picked for their strain or bonding, and at other charges its own lowest and some with a bond opened. The perfect crystal was searched likewise, with 4 in DFT.", "known_errors": "This kind of calculation missed its small check against measurements. In Si, r²SCAN binds neutral O 44% and neutral B 90% more strongly than measured, and neutral Au 53% more weakly, though measurements average over sites. A weaker check of sites, mostly against images of nitride alloys, passed with 9 of 10: in eight cases in GaN, AlN and diamond (four from one experiment) r²SCAN puts the solute on the observed side of the core, as its size alone would, and in GaN it picks the dislocation that gathers more Al, but not the one that gathers more Mg. Binding energies in other hosts, and the charge levels, are unchecked. In 15 repeats, a cell with 1.8 times the atoms changed r²SCAN's binding by 0.025 eV (3%) on average, and by up to 0.08 eV (20%) for a charged dopant in GaAs. In 5, a longer line changed it by 0.016 eV (1%) on average. In 29 random cases, two searches from different seeds, one twice as wide and neither with exchanges of atoms, gave main values within 0.05 eV in 25. For a vacancy and an interstitial in SiC they differed by 0.6 and 0.7 eV (19 and 66%). In 6 cases the energy at some charge differed by over 0.1 eV, so the other charges and the levels are less sure. On 67 bindings in 14 semiconductors, r²SCAN in VASP differed by 0.024 eV (2%) on average, and at most by 0.18 eV (43%), for Cu in InP. That leaves out five in which VASP ended in another spin state, and those in which it gave no value. In 58 tests of r²SCAN, PBEsol and RPBE on small cells, these settings gave forces within 0.5% of those at 600 eV with the default cores.", "doubts": ["A charged defect's binding here includes the electrostatic potential of a charged line, which depends on the distance to the other core, and in a real crystal on its screening.", "Some of these results are doubtful; see the notes after them."], "charge": {"at_the_core": 1, "in_the_perfect_crystal": 1}, "binding_energy_eV": {"r²SCAN": 0.26, "HSE06": 0.28, "dielectric-dependent r²SCAN hybrid": 0.28}, "agreement": "All find attraction. They span 0.02 eV, or 7% of their mean size.", "by_charge": {"+1": {"r²SCAN at the core": "4 Te at 2.78–2.84 Å, 0.0 μB", "r²SCAN in the perfect crystal": "4 Te at 2.83 Å, 0.0 μB", "binding_eV": {"r²SCAN": 0.26, "HSE06": 0.28}}, "0": {"r²SCAN at the core": "4 Te at 2.77–2.84 Å, 1.0 μB", "r²SCAN in the perfect crystal": "leaves electrons in a band"}, "−1": {"r²SCAN at the core": "4 Te at 2.74–3.00 Å, 0.0 μB", "r²SCAN in the perfect crystal": "leaves electrons in a band"}, "−2": {"r²SCAN at the core": "5 Te at 2.78–3.43 Å, 1.0 μB, but not stable while the clean core is neutral, so the core itself may hold these carriers", "r²SCAN in the perfect crystal": "not calculated"}, "−3": {"r²SCAN at the core": "5 Te at 2.82–3.29 Å, 0.0 μB, but not stable while the clean core is neutral, so the core itself may hold these carriers", "r²SCAN in the perfect crystal": "not calculated"}}, "charge_levels": {"about": "Transitions between the charges that count, in eV above the perfect crystal's valence edge, so with no shallow, hydrogen-like ones. HSE06 has only the charges that r²SCAN makes stable, or nearly so, in or near its gap, at the core or in the crystal. The core's are given only within the window in which the clean core stays neutral, as judged by the clean array's bands and by opening or forming a bond to trap two carriers, with like trials of one.", "r²SCAN": {"crystal's_gap": 1.17, "in_the_perfect_crystal": "none found", "window": [0.27, 1.13], "at_the_core": {"+1/−1": 0.8}, "binding_eV_with_the_Fermi_level_at_the_window's_ends": [0.26, 0.93]}, "HSE06": {"crystal's_gap": 1.52, "in_the_perfect_crystal": "none found", "window": [0.33, 1.44], "at_the_core": {"+1/−1": 1.07}, "binding_eV_with_the_Fermi_level_at_the_window's_ends": [0.28, 1.01]}}, "by_place": {"about": "r²SCAN's binding at each unlike place that it relaxed, with the charge +1 there and in the perfect crystal.", "columns": ["x from the core's middle (Å)", "y", "the clean site's volume (% over the crystal's)", "nearest atoms", "binding (eV)"], "rows": [[-1.9, -5.4, -2.8, "4 Te at 2.78–2.84 Å", 0.26], [-4.6, -2.1, -8.4, "4 Te at 2.76–2.82 Å", 0.24], [-0.8, -1.8, -8.1, "4 Te at 2.73–2.89 Å", 0.22], [12.7, -11.6, 0.2, "4 Te at 2.83 Å", 0.0, "between the dislocations"], [1.0, -1.9, 14.5, "3 Te at 2.69–2.80 Å", -0.15], [-0.7, -1.3, -8.1, "4 Te at 2.76–3.05 Å", -0.18]]}, "structures_in_r²SCAN": {"about": "Of the main states. Atoms are given in Å from the guest, with z along the line, and at the core y normal to {111}. The crystal's nearest neighbours are 2.84 Å apart. A Löwdin charge depends on its basis, and suits only a comparison of the two places.", "clean_core": {"period_ang": 9.27, "in_9.27_ang_of_line": {"rings_of_3_4_5_or_7_atoms": {"4": 1, "5": 2, "7": 1}, "atoms_without_their_four_usual_neighbours": {"Cd bonded to 3 Te": 1, "Te bonded to 1 Cd and 2 Te": 1, "Te bonded to 2 Cd and 1 Te": 1, "Te bonded to 3 Cd": 3, "Te bonded to 3 Cd and 1 Te": 1}}, "shortest_and_longest_bonds_ang": {"Cd–Te": [2.69, 3.06], "Te–Te": [2.75, 2.81]}, "least_and_greatest_bond_angle_deg": [78, 152]}, "at_the_core": {"ang_from_the_core's_middle": 5.7, "side": "the extra half-plane's (compressed)", "clean_site's_Voronoi_volume_percent_over_the_crystal's": -2.8, "clean_site's_neighbours": {"Te": 4}, "electron's_potential_energy_at_the_clean_site_over_the_far_atoms'_eV": 0.22, "nearest_atoms": "4 Te at 2.78–2.84 Å", "ang_off_its_site": 0.12, "host_atoms_that_moved_over_0.3_bonds": 0, "Lowdin_charge_e": 0.15, "moment_added_to_the_cell_muB": 0.0, "charge_correction_eV": 0.06, "atoms": ["In 0.00 0.00 0.00", "Te -0.01 2.74 0.48", "Te 1.52 -0.75 2.25", "Te 1.45 -0.70 -2.32", "Te -2.56 -1.23 -0.11", "Cd 0.90 3.56 -1.98", "Cd -2.70 3.23 -0.12", "Cd 1.32 -3.62 2.24", "Cd 1.30 -3.58 -2.38", "Cd -3.95 -0.44 2.27", "Cd 0.06 0.05 4.59", "Cd 3.99 0.93 2.09", "Cd -3.93 -0.41 -2.51", "Cd 0.06 0.04 -4.72", "Cd 4.04 0.73 -2.41", "Cd -2.61 -4.11 -0.10"]}, "in_the_perfect_crystal": {"nearest_atoms": "4 Te at 2.83 Å", "ang_off_its_site": 0.0, "host_atoms_that_moved_over_0.3_bonds": 0, "Lowdin_charge_e": 0.19, "moment_added_to_the_cell_muB": 0.0, "charge_correction_eV": 0.06, "atoms": ["In 0.00 0.00 0.00", "Te -2.67 -0.94 0.00", "Te 0.00 2.83 0.00", "Te 1.33 -0.94 2.31", "Te 1.33 -0.94 -2.31", "Cd 4.06 0.02 -2.30", "Cd -1.36 3.79 -2.37", "Cd 1.33 -3.84 -2.30", "Cd 4.06 0.02 2.30", "Cd -4.03 0.02 2.37", "Cd -2.66 -3.84 0.00", "Cd 2.73 3.79 0.00", "Cd 1.33 -3.84 2.30", "Cd -4.03 0.02 -2.37", "Cd -1.36 3.79 2.37", "Cd -0.03 0.02 -4.67", "Cd -0.03 0.02 4.67"]}}, "notes_on_the_results": {"doubts": ["With the guest replaced by Cd again, with or without one displaced atom put back on its site, the dislocation relaxed up to 0.18 eV below the clean cell in r²SCAN. In every method such a fall is taken off the binding of each state whose core has changed in that way, which the main one's hasn't. A state that is only about halfway there is unsure by the whole fall, and a level includes any difference between its two charges' falls."]}, "run_times": ["r²SCAN relaxation of the host alone in the dipole's cell, with a search for lower electronic states, in our DFT code (624 atoms): 90 s on one H100.", "a search of a defect's sites and shapes, with the learned potential PET-MAD, 2 runs (576 to 624 atoms): 123 to 186 s each on 16 vCPUs (AMD EPYC, Intel Xeon).", "r²SCAN relaxation of the defect in the dipole's cell, with a search for lower electronic states, in our DFT code, 31 runs (624 atoms): 85 to 279 s each on one H100.", "relaxations with a learned potential, and not DFT, 8 runs (576 to 624 atoms): 3 to 15 s each on one shared H100.", "r²SCAN relaxation of the host after the guest has left, in the dipole's cell, with a search for lower electronic states, in our DFT code, 6 runs (624 atoms): 145 to 194 s each on one H100.", "HSE06 single point of the defect in the dipole's cell, with a search for lower electronic states, in our DFT code, 3 runs (624 atoms): 196 to 223 s each on one H100.", "HSE06 single point of the host alone in the dipole's cell, with a search for lower electronic states, in our DFT code (624 atoms): 216 s on one H100.", "HSE06 single point of the host after the guest has left, in the dipole's cell, with a search for lower electronic states, in our DFT code (624 atoms): 195 s on one H100.", "r²SCAN relaxation of carriers that the clean core traps, in the dipole's cell, with a search for lower electronic states, in our DFT code, 10 runs (624 atoms): 137 to 560 s each on one H100.", "HSE06 single point of carriers that the clean core traps, in the dipole's cell, with a search for lower electronic states, in our DFT code, 3 runs (624 atoms): 194 to 217 s each on one H100.", "dielectric-dependent r²SCAN hybrid single point of the defect in the dipole's cell, with a search for lower electronic states, in our DFT code (624 atoms): 303 s on one H100.", "dielectric-dependent r²SCAN hybrid single point of the host alone in the dipole's cell, with a search for lower electronic states, in our DFT code (624 atoms): 301 s on one H100.", "r²SCAN relaxation of the host alone in the perfect supercell, with a search for lower electronic states, in our DFT code (576 atoms): 61 s on one H100.", "r²SCAN relaxation of the defect in the perfect supercell, with a search for lower electronic states, in our DFT code, 4 runs (576 atoms): 66 to 104 s each on one H100.", "HSE06 single point of the defect in the perfect supercell, with a search for lower electronic states, in our DFT code (576 atoms): 178 s on one H100.", "HSE06 single point of the host alone in the perfect supercell, with a search for lower electronic states, in our DFT code (576 atoms): 135 s on one H200.", "dielectric-dependent r²SCAN hybrid single point of the defect in the perfect supercell, with a search for lower electronic states, in our DFT code (576 atoms): 246 s on one H100.", "dielectric-dependent r²SCAN hybrid single point of the host alone in the perfect supercell, with a search for lower electronic states, in our DFT code (576 atoms): 201 s on one H200."]}